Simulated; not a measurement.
{"formula": "InGa7N8", "space_group": "Cm", "property": "dielectric response", "method": {"name": "r²SCAN perturbation theory, at 0 K", "program": "dft", "known_error": "In our tests against measurements, in r²SCAN, electronic permittivities of main-group and closed-shell compounds were typically 4% too high (65 crystals), and static ones under 20 were 4% off (85, mostly measured at room temperature)."}, "notes": ["The indices and the reflectance, at normal incidence, hold well below the gap and above the vibrations, and the polarisability is by Clausius and Mossotti's relation. A single permittivity is a mean over directions, and the single index and the reflectance follow from the mean electronic permittivity. The principal indices are listed lowest first, and the birefringence is their spread.", "Tensors have x along a and y in the plane of a and b, and a Born tensor is that of the atom at its site's listed position, with a row for each direction of the field. An element's sites are numbered in the structure's order.", "The listed frequencies are harmonic, at Γ and transverse, with each degenerate set given once. Stability away from Γ wasn't calculated.", "The static permittivity is for a cell that keeps its shape, so it leaves out any part from a piezoelectric strain.", "The remaining notes are on the crystal's structure and ground state.", "The gap in r²SCAN is typically 20 to 30% too narrow, by our tests."], "caution": "Some of these results are doubtful; see the notes after them.", "values": {"static_permittivity": 10.4, "electronic_permittivity": 5.7, "ionic_permittivity": 4.67, "refractive_index": 2.39, "principal_refractive_indices": [2.375, 2.376, 2.41], "birefringence": 0.035, "reflectance_below_the_gap": 0.168, "electronic_polarisability_Å3_per_formula_unit": 27.6, "static_permittivity_tensor": [[11.0, 0, 0], [0, 10.1, 0], [0, 0, 10.0]], "electronic_permittivity_tensor": [[5.81, 0, 0.01], [0, 5.64, 0], [0.01, 0, 5.64]], "born_charges_e": [{"site": "In", "mean": 2.77, "tensor": [[2.88, 0, -0.02], [0, 2.71, 0], [0, 0, 2.72]]}, {"site": "Ga1", "mean": 2.69, "tensor": [[2.76, 0, -0.04], [0, 2.63, 0], [0.07, 0, 2.68]]}, {"site": "Ga2", "mean": 2.72, "tensor": [[2.86, 0, -0.03], [0, 2.63, 0], [-0.03, 0, 2.68]]}, {"site": "Ga3", "mean": 2.72, "tensor": [[2.84, 0, -0.11], [0, 2.65, 0], [0.01, 0, 2.66]]}, {"site": "Ga4", "mean": 2.69, "tensor": [[2.74, -0.01, 0.03], [-0.03, 2.68, -0.02], [0.01, -0.02, 2.65]]}, {"site": "Ga5", "mean": 2.71, "tensor": [[2.8, -0.06, 0.08], [-0.06, 2.67, 0.02], [-0.04, 0.02, 2.65]]}, {"site": "N1", "mean": -2.7, "tensor": [[-2.64, 0, -0.02], [0, -2.73, 0], [0.02, 0, -2.74]]}, {"site": "N2", "mean": -2.72, "tensor": [[-2.81, 0, -0.02], [0, -2.68, 0], [0.01, 0, -2.66]]}, {"site": "N3", "mean": -2.71, "tensor": [[-2.8, 0, -0.03], [0, -2.66, 0], [-0.03, 0, -2.66]]}, {"site": "N4", "mean": -2.71, "tensor": [[-2.85, 0, 0.07], [0, -2.73, 0], [0.07, 0, -2.54]]}, {"site": "N5", "mean": -2.72, "tensor": [[-2.85, -0.07, -0.03], [-0.05, -2.6, 0.07], [-0.04, 0.08, -2.7]]}, {"site": "N6", "mean": -2.71, "tensor": [[-2.8, -0.01, 0.02], [-0.04, -2.66, 0], [0, 0, -2.66]]}], "infrared_active_frequencies_cm-1": [116, 121, 133, 137, 155, 163, 169, 169, 172, 173, 174, 178, 190, 226, 293, 304, 319, 323, 324, 328, 330, 514, 525, 526, 540, 546, 551, 560, 562, 567, 582, 584, 587, 591, 598, 600, 605, 633, 655, 664, 668, 680, 685, 688, 694], "permittivity_that_each_adds": [0.01, 0.01, 0.01, 0.0, 0.0, 0.0, 0.0, 0.0, 0.0, 0.0, 0.0, 0.0, 0.0, 0.01, 0.0, 0.0, 0.0, 0.01, 0.0, 0.0, 0.0, 1.62, 0.99, 0.98, 0.13, 0.31, 0.17, 0.03, 0.11, 0.03, 0.11, 0.03, 0.01, 0.04, 0.02, 0.0, 0.0, 0.0, 0.0, 0.0, 0.01, 0.01, 0.0, 0.0, 0.01], "other_optical_frequencies_cm-1": [], "highest_polar_longitudinal_frequency_cm-1": 725}, "structure": {"cell": {"a": 10.509, "b": 6.455, "c": 7.669, "beta": 133.15}, "sites": [["In", "2a", 0, 0, 0], ["Ga", "2a", 0.0865, 0, 0.6668], ["Ga", "2a", 0.501, 0, 0.0054], ["Ga", "2a", 0.578, 0, 0.6665], ["Ga", "4b", 0.2498, 0.2524, 0.5026], ["Ga", "4b", 0.3363, 0.2496, 0.1729], ["N", "2a", 0.2018, 0, 0.0009], ["N", "2a", 0.2747, 0, 0.6686], ["N", "2a", 0.69, 0, 0.0039], ["N", "2a", 0.7544, 0, 0.6489], ["N", "4b", 0.0246, 0.2636, 0.1807], ["N", "4b", 0.4376, 0.2522, 0.5038]], "relaxed_in": "r²SCAN", "starting_structure": "an ordered model of a disordered alloy, made by putting other elements into a structure from the Materials Project or the Crystallography Open Database and relaxing it with the learned potential PET-OMat"}, "ground_state": {"method": "r²SCAN", "program": "dft", "energy_above_hull_meV_per_atom": 30, "magnetic_order": "none"}, "notes_on_the_results": {"notes": ["The k-mesh may be coarse for the vibrations. It wasn't refined further, since a small error in their forces would change the static permittivity by under 4%.", "Of the 4.67 that the ions add to the mean permittivity, 1.62 comes from the vibration at 514 cm⁻¹ (kinetic energy 84% N and 15% Ga), 0.99 from that at 525 cm⁻¹ (85% N and 15% Ga) and 0.98 from that at 526 cm⁻¹ (86% N and 14% Ga). The polar vibrations' mean frequency, weighted by what each adds and taken over inverse squares, is 528 cm⁻¹. That leaves out those under 514 cm⁻¹, which together add only 0.05.", "The lowest optical vibration's kinetic energy is 52% In and 38% Ga, and the highest one's 98% N."]}, "run_times": {"this_property": ["r²SCAN DFPT Γ-point phonons, permittivity and Born charges with their ground state (16 atoms, 96 k-points, 336-point k-mesh for the density and further k-points of its own for the field's response): 2.1 min on 16 vCPUs (AMD EPYC)."]}}